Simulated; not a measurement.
{"formula": "Sr5Ca", "space_group": "Amm2", "property": "orbital make-up of the electronic states", "method": {"name": "r²SCAN, with Löwdin's projections of the states", "program": "our DFT code", "known_error": "In our tests on 61 crystals, our DFT code and VASP agreed within 0.05 eV on a centre and 1 point on a share nine times in ten, but another choice of orbitals often changes a share by 10 to 60% of itself, and typically moves a centre by 0.1 eV, or by 0.3 for an early metal's d and 0.7 for a metal's p."}, "notes": ["Our DFT code projects the states on free atoms' orbitals, made orthogonal by Löwdin's method, and our own script averages over energy, so counts and shares are approximate.", "Densities of states are of both spins, and are converged to about 5%, except beside narrow peaks and in dips. Those at the Fermi level are averaged over about 0.1 eV, so beside a steep edge they take in its tail.", "The rest of the states lies in shells that aren't named, such as most elements' outer s, or in no orbital, as between the atoms. Most metals' empty p shells aren't projected on, so their neighbours' counts and shares take in part of that weight.", "The empty d shells of Sr and Ca are projected on for the shares, and not for the counts.", "The d shells of Sr and Ca are wide enough to take in part of the neighbours' states, so their weight at the Fermi level can be too high."], "caution": "The crystal's structure or ground state is in some doubt; see the notes after the results.", "structure": {"cell": {"a": 6.915, "b": 4.253, "c": 22.053}, "sites": [["Sr", "2a", 0, 0, 0], ["Sr", "2a", 0, 0, 0.331], ["Sr", "2a", 0, 0, 0.6637], ["Sr", "2b", 0.5, 0, 0.2175], ["Sr", "2b", 0.5, 0, 0.8894], ["Ca", "2b", 0.5, 0, 0.5539]], "relaxed_in": "r²SCAN", "starting_structure": "a calculated one from the Alexandria database"}, "values": {"states_at_the_fermi_level_per_eV_per_atom": 0.48, "mean_states_per_eV_per_atom_in_ranges_from_the_fermi_level": {"−1.5 to 0 eV": 0.86, "−0.3 to 0 eV": 0.97, "0 to 0.3 eV": 0.56, "0 to 1.5 eV": 1.35}, "shares_at_the_fermi_level_percent": {"Sr 4d": 71, "Ca 3d": 11, "the rest": 17}, "states_at_the_fermi_level_per_eV_per_atom_of_its_element": {"Sr 4d": 0.41, "Ca 3d": 0.33}}, "ground_state": {"method": "r²SCAN", "program": "our DFT code", "energy_above_hull_meV_per_atom": 0, "magnetic_order": "ferrimagnetic"}, "notes_on_the_results": {"notes": ["This analysis names no shell of its elements.", "Within 1.5 eV of the Fermi level the density of states, per eV and atom and averaged over about 0.1 eV, is highest (2.02) at the upper end of that range. Within 1.5 eV of the Fermi level it is lowest (0.41) at +0.05 eV.", "The remaining notes are on the crystal's structure and ground state.", "DFT often gives a metal weak moments that the real one lacks, so this one's may not be real."]}, "run_times": {"this_property": ["Our DFT code, r²SCAN single point with density of states, 4 runs (6 atoms, 2,560-point k-mesh for the density of states, spin-polarised): from 4.9 min (405 k-points) to 15 min (1,352 k-points) on 16 vCPUs (AMD EPYC), summing to 42 min."]}}